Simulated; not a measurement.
{"formula": "Hf3N4", "space_group": "I-43d", "property": "thermal expansion", "method": {"name": "the quasi-harmonic approximation to first order (Grüneisen's relation), by finite displacements in r²SCAN", "program": "The DFT code for the forces and stresses, with our own scripts for the phonons and their sums", "known_error": "In our test of r²SCAN on 31 insulators without moments, mostly simple and all bonded in three dimensions, the mean coefficient near 300 K was typically 9% from the measured one, and nine in ten were within 20%."}, "notes": ["The phonons are frozen waves at one special wavevector, in a supercell of 28 atoms, with the crystal pulled and pushed by up to 0.8%.", "The modes and the stiffness are kept as at 0 K, so above 300 K a real crystal's coefficient usually rises further than these do.", "The full quasi-harmonic approximation, which lets the crystal soften as it swells, tends to overshoot in insulators. Here the full approximation takes each frequency as a straight line in the strain. In our test on seven cubic crystals, a fifth to a third of its rise over the first-order value came from that simplification.", "The middle third of the modes may mix unlike ones, so its mean frequency may be that of none of them.", "In our test, a finer set of wavevectors typically moved the Grüneisen parameter of a group of modes by under 0.1, but by up to 0.4, and its mean frequency by up to 6%.", "The listed modes are at the volume of 0 K, and their Grüneisen parameters are for pressure from all sides. A single mode's is less sure than a group's, above all at a low frequency.", "Left out are defects, melting and other changes of phase, and any anharmonicity beyond the modes' shift with strain.", "A mean coefficient is over the directions, and at one temperature unless a range is named. The bulk moduli are Reuss's bound. Those at 0 and 300 K are the static lattice's at those temperatures' volumes, so they have only the softening that comes from swelling. The modes are grouped by frequency, and their Grüneisen parameters are weighted by heat capacity. Those, the thermal pressures and any compliances are at the volume of 0 K with zero-point motion, and the mean coefficient is the thermal pressure over three times the modulus there.", "The values leave out spin–orbit coupling.", "The remaining notes are on the crystal's structure and ground state.", "The measured crystal that matches it was made under high pressure, and may be only metastable at normal pressure.", "A real form can lie above another if it is made at high pressure or temperature. DFT can also misrank two forms, as r²SCAN puts rutile above anatase, and hcp Co above bcc.", "The gap in r²SCAN is typically 20 to 30% too narrow, by our tests.", "With spin–orbit coupling a gap in r²SCAN is usually too narrow, so it needn't be nearer the real one than the gap without."], "caution": "The crystal's structure or ground state is in some doubt; see the notes after the results.", "structure": {"cell": {"a": 6.708}, "sites": [["Hf", "12a", 0.375, 0, 0.25], ["N", "16c", 0.0649, 0.0649, 0.0649]], "relaxed_in": "r²SCAN", "starting_structure": "a measured one from the Crystallography Open Database"}, "values": {"mean_linear_expansion_at_300_K_1e-6_per_K": 9.9, "mean_linear_expansion_by_temperature_1e-6_per_K": {"100 K": 6.0, "200 K": 8.6, "300 K": 9.9, "400 K": 10.6, "500 K": 11.0, "700 K": 11.3, "1000 K": 11.5, "1300 K": 11.6}, "mean_linear_expansion_from_300_to_1000_K_1e-6_per_K": 11.1, "fully_quasi_harmonic_expansion_at_300_K_1e-6_per_K": 11.0, "mean_gruneisen_parameter_at_300_K": 2.13, "mean_frequency_by_third_of_the_modes_cm-1": {"lowest": 125, "middle": 357, "highest": 600}, "gruneisen_parameter_by_third_of_the_modes": {"lowest": 3.2, "middle": 1.6, "highest": 1.1}, "part_of_mean_expansion_by_third_of_the_modes_1e-6_per_K": {"lowest": 6.3, "middle": 2.5, "highest": 1.1}, "thermal_pressure_at_300_K_MPa_per_K": 6.2, "zero_point_swelling_percent_of_volume": 0.63, "volume_at_300_K_Å3_per_atom": 10.91, "density_at_300_K_g_per_cm3": 12.86, "static_bulk_modulus_GPa": 217, "bulk_modulus_at_0_K_GPa": 206, "bulk_modulus_at_300_K_GPa": 196, "heat_capacity_at_constant_pressure_at_300_K_J_per_K_mol_atoms": 19.3, "specific_heat_at_300_K_J_per_g_K": 0.228, "calculated_wavevectors": [{"at": "N", "modes_as_cm-1_and_gruneisen_parameter": [[63, 6.9], [63, 6.9], [91, 4.2], [91, 4.2], [103, 3.3], [103, 3.3], [129, 2.1], [129, 2.1], [153, 1.9], [153, 1.9], [158, 1.7], [158, 1.7], [180, 1.94], [180, 1.94], [199, 1.37], [199, 1.37], [227, 1.89], [227, 1.89], [332, 2.52], [332, 2.52], [390, 1.52], [390, 1.52], [432, 0.84], [432, 0.84], [455, 1.29], [455, 1.29], [466, 1.18], [466, 1.18], [483, 1.33], [483, 1.33], [553, 1.34], [553, 1.34], [578, 1.01], [578, 1.01], [590, 1.1], [590, 1.1], [645, 0.92], [645, 0.92], [662, 0.65], [662, 0.65], [690, 0.87], [690, 0.87]]}]}, "measured": ["The measured bulk modulus is 227 GPa, by x-ray diffraction under pressure, on a polycrystal (Dzivenko, thesis, 2009).", "Measured: bulk modulus 227 GPa (cubic (c-Hf3N4)).", "Measured: bulk modulus 227 GPa (powder, compression measurements).", "Measured: density 13.06 g/cm³ (cubic (c-Hf3N4)).", "Measured: volume 10.75 Å³/atom (diffraction)."], "ground_state": {"method": "r²SCAN", "program": "dft", "energy_above_hull_meV_per_atom": 87, "magnetic_order": "none"}, "notes_on_the_results": {"notes": ["The wavevectors were chosen by the learned potentials PET-OMAD and PET-MAD, which give 8.6 and 8.1 × 10⁻⁶/K for the mean coefficient at 300 K, on structures that the potentials relaxed and DFT didn't. In our tests such a set typically missed a denser one's mean coefficient by 1%, and one time in ten by 4%.", "No mode at these wavevectors has a negative Grüneisen parameter.", "In DFT the crystal has no imaginary mode at the wavevectors that were calculated for these numbers, near the volume that zero-point motion gives it. It is stable throughout the zone in the learned potentials PET-OMAD, PET-MAD and PET-OMat, on structures that the potentials relaxed and DFT didn't.", "A separate calculation of its harmonic spectrum, by frozen waves, found no imaginary mode at its own wavevectors.", "The remaining notes are on the crystal's structure and ground state.", "The crystal lies 87 meV per atom above another structure of this formula, one from OQMD in space group C2/m."]}, "run_times": {"this_property": ["The learned potential PET-OMAD, relaxation, and quasi-harmonic phonons in supercells (14-atom unit cell): 1.7 min on 4 vCPUs (AMD EPYC).", "The learned potential PET-MAD, relaxation, and quasi-harmonic phonons in supercells (14-atom unit cell): 2.7 min on 4 vCPUs (AMD EPYC).", "The learned potential PET-OMat, relaxation, and quasi-harmonic phonons in supercells (14-atom unit cell): 98 s on 4 vCPUs (AMD EPYC).", "r²SCAN single point, 8 runs (14 atoms, 6×6×6 k-mesh): 8 to 13 s each on 4 vCPUs (Intel Xeon), summing to 81 s.", "r²SCAN single point, 22 runs (28 atoms, 90 k-points): 26 to 81 s each on 16 vCPUs, summing to 14 min.", "Together these used 4.3 vCPU-hours."]}}